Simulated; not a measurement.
{"formula": "BaSrZn", "space_group": "I4mm", "property": "plasma frequency and Fermi velocity", "method": {"name": "r²SCAN", "program": "The DFT code and BoltzTraP2 26.3.1", "known_error": "In our tests on 28 metals, its plasma frequencies missed the measured ones by 13% in the median and were mostly too high, most of all in the magnets Fe and FeSn, at 1.7 and 2.6 times the measured."}, "notes": ["BoltzTraP2 interpolated the bands from 161 irreducible k-points. The sums over the Fermi surface are at 300 K, without spin–orbit coupling. The plasma frequency is Drude's, unscreened. All electrons are taken to have one mean free path λ, which isn't calculated. Correlations that make electrons heavier are left out.", "These are the figures of the magnetic order that is given, and can change much with that order."], "caution": "The crystal's structure or ground state is in some doubt; see the notes after the results.", "values": {"plasma_frequency_eV": 3.21, "rms_fermi_velocity_1e5_m_per_s": 4.81, "resistivity_times_mean_free_path_1e-16_ohm_m2": 24.2, "lowest_plasma_frequency_eV": 2.94, "highest_plasma_frequency_eV": 3.34, "resistivity_times_mean_free_path_along_best_axis_1e-16_ohm_m2": 21.6, "resistivity_times_mean_free_path_along_worst_axis_1e-16_ohm_m2": 31.8, "spin_polarisation_of_current_percent": -1}, "structure": {"cell": {"a": 4.053, "c": 14.875}, "sites": [["Ba", "2a", 0, 0, 0], ["Sr", "2a", 0, 0, 0.2548], ["Zn", "2a", 0, 0, 0.6352]], "relaxed_in": "r²SCAN", "starting_structure": "a calculated one from the Open Quantum Materials Database"}, "ground_state": {"method": "r²SCAN", "program": "dft", "energy_above_hull_meV_per_atom": 4, "magnetic_order": "ferromagnetic", "kind_of_order_is_decided_in_this_method": false}, "notes_on_the_results": {"notes": ["The plasma frequency is 3.34 eV in the ab plane and 2.94 along c, with a root mean square of 3.21.", "The resistivity times λ is 21.6 × 10⁻¹⁶ Ω m² in the ab plane and 31.8 along c, with a harmonic mean of 24.2.", "The mean plasma frequency is 2.26 eV for the majority spin and 2.28 eV for the minority spin, which add in squares. In these sums the two spins have 0.29 and 0.41 states per eV and atom, with root-mean-square velocities of 5.25 and 4.47 × 10⁵ m/s. With one relaxation time, the current's spin polarisation is 1%, in favour of the minority spin.", "The remaining notes are on the crystal's structure and ground state.", "The magnetic order is undecided, since no order with opposed spins was tried. DFT often gives a metal weak moments that the real one lacks, so this one's may not be real."]}, "run_times": {"this_property": ["r²SCAN single point with band energies (3 atoms, 1,728 k-points, bands at 65 k-points, spin-polarised): 60 s on 4 vCPUs (AMD EPYC).", "r²SCAN single point with band energies, 2 runs (3 atoms, 1,728 k-points, spin-polarised): 24 s (bands at 161 k-points) and 28 s (bands at 320 k-points) on 16 vCPUs (AMD EPYC).", "BoltzTraP2, band interpolation and Boltzmann transport, 2 runs (3 atoms, 6 bands): 6 s (65 irreducible k-points) and 7 s (161 irreducible k-points) on 4 vCPUs (AMD EPYC).", "Together these used 19 vCPU-minutes."]}}